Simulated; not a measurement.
{"formula": "CaRh2SiP", "space_group": "I4mm", "property": "relaxed structure and formation energy", "method": {"name": "r²SCAN", "program": "dft", "known_error": "On compounds other than oxides and halides in our tests, it missed measured formation enthalpies by 0.06 eV per atom and volumes by 1.6% on average. Its competing phases and elements may have used any of our builds. Put on one zero, their energies agreed within 0.13 meV per atom in nine of ten, but about one magnetic run in fifty ended in another state."}, "notes": ["A learned potential took the relaxation's first steps, and DFT finished it. No distortion of lower symmetry was looked for, except any that an order of spins or orbitals brings, so the crystal may be unstable against one.", "The hull is built from a list of measured and predicted phases of these elements, in the same method. Most of those were relaxed by a learned potential and then loosely by DFT, which in a few left the potential's cell as it was.", "In our tests the cohesive energies of 22 transition metals missed by 0.4 eV per atom on average, and a compound carries its elements' errors in proportion.", "The states at the Fermi level are averaged over about 0.1 eV.", "Our list of phases has no other structure of this formula, so none was compared."], "values": {"formation_energy_eV_per_atom": -1.087, "energy_above_hull_meV_per_atom": 0, "cohesive_energy_eV_per_atom": 5.29, "band_gap_eV": 0.0, "states_at_fermi_level_per_eV_per_atom": 0.54, "unenhanced_sommerfeld_coefficient_mJ_per_K2_per_mol_of_atoms": 1.28, "density_g_per_cm3": 6.3, "volume_Å3_per_atom": 16.06, "magnetic_order": "none", "dimensions_of_bonding": 3, "is_polar": true, "nearest_neighbours_Å": {"Rh–P": 2.38, "Rh–Si": 2.38, "Ca–P": 3.08}, "neighbours": {"Ca": "4 P at 3.08 Å and 4 Si at 3.11 Å [1 more Si at 3.71 Å]", "Rh": "2 P at 2.38 Å, 2 Si at 2.38 Å and 4 Rh at 2.85 Å", "Si": "4 Rh at 2.38 Å, 1 P at 2.41 Å and 4 Ca at 3.11 Å [1 more Ca at 3.71 Å]", "P": "4 Rh at 2.38 Å, 1 Si at 2.41 Å and 4 Ca at 3.08 Å"}, "shortest_distances_of_other_pairs_Å": {"Ca–Rh": 3.16}, "lowest_mixture_of_other_formulas": [{"formula": "CaRh2P2", "space_group": "P3_221", "share_of_atoms": 0.5, "formation_energy_eV_per_atom": -1.1, "structure_is_by_analogy": true}, {"formula": "CaRh2Si2", "space_group": "I4/mmm", "share_of_atoms": 0.5, "formation_energy_eV_per_atom": -1.046, "structure_is_from": "the Materials Project"}], "energy_above_that_mixture_meV_per_atom": -15}, "structure": {"cell": {"a": 4.029, "c": 9.894}, "sites": [["Ca", "2a", 0, 0, 0], ["Rh", "4b", 0, 0.5, 0.2465], ["Si", "2a", 0, 0, 0.375], ["P", "2a", 0, 0, 0.6186]], "relaxed_in": "r²SCAN", "before_relaxation": {"source": "a calculated one from the Open Quantum Materials Database", "space_group": "I4mm", "cell": {"a": 4.064, "c": 9.906}, "sites": [["Ca", "2a", 0, 0, 0], ["Rh", "4b", 0, 0.5, 0.2473], ["Si", "2a", 0, 0, 0.3768], ["P", "2a", 0, 0, 0.6195]]}}, "notes_on_the_results": {"notes": ["Through its 4 P, Ca shares edges with 4 Ca, and corners with 4 Ca (Ca–P–Ca 135°). That count leaves out Rh and Si.", "The formation energy is relative to fcc Ca, fcc Rh, diamond Si and black P (measured enthalpies usually start from red P or else from white P, which lies higher).", "The relaxed crystal is itself among the listed phases, one from OQMD.", "No lower state came from starting with parallel or opposed spins."]}, "run_times": {"relaxation_and_ground_state": ["The learned potential PET-MAD, first guess at the structure, which DFT may not use (5 atoms): 15 s on 4 vCPUs (AMD EPYC).", "r²SCAN single point, 12 runs: from 6 s (5 atoms, 400 k-points, light settings) to 17 s (10 atoms, 200 k-points, spin-polarised, light settings) on 4 vCPUs (AMD EPYC), summing to 2.1 min.", "r²SCAN relaxation (5 atoms, 512 k-points, 5 steps): 12 s on 4 vCPUs (AMD EPYC).", "r²SCAN single point with band energies (5 atoms, 576 k-points, bands at 284 k-points): 20 s on 4 vCPUs (AMD EPYC).", "Together these used 12 vCPU-minutes."]}}